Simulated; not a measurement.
{"subject": "A step of wet etching: the Si–O bond of Si(GeH₃)₃–OH, attacked in water by HF, with 3 further water molecules", "context": "The cluster is a free molecule that stands for one site of SiGe, with no lattice to hold it. The etchant is met in dilute HF. Clusters and etchants are crossed systematically, so this needn't be a workable etch, and one step's rate isn't a film's etch rate.", "cluster_smiles": "[GeH3][Si:1]([GeH3])([GeH3])[OH:2]", "etchant_smiles": "[FH:3]", "numbered_atoms": "1 is the centre, 2 leaves it, and 3 or an atom like it attacks. Protons on N, O, S and halogens are free to move, so the names are of the starting forms.", "total_charge": 0, "method": {"search": "A learned potential (OrbMol-v2), with a correction for the solvent that we fitted to DFT, searched at random for the complexes, intermediates and saddles, with protons passing directly or by way of the other molecules. It kept only paths on which the named etchant breaks the named bond, though a water may bind the centre too, and which leave the cluster's other bonds whole. So an attack by another of the molecules, on another bond or on a capping group may be faster. Most of that search ran on a quicker network that we taught to copy the potential, which then refined the lowest. All structures are closed shells, so no path by way of radicals, or of the solid's own electrons and holes, was searched.", "structures_and_vibrations": "B3LYP-D4 in PySCF, in a C-PCM continuum of water with SMD's radii (but at least 2 Å for metals), then converged the lowest candidates, followed each saddle downhill to both its ends by relaxations in short steps, and gave the vibrations, by differences of its forces. Its basis is def2-SVP on H to F, and def2-TZVP on heavier atoms without the main groups' f functions, with diffuse functions on N, chalcogens and halogens. Every structure, vibration and energy here is from DFT or beyond. ", "energies": "Final energies are single points by PySCF, in the def2-TZVPD basis with density fitting, in SMD's continuum of water at 25 °C, with SMD18's radii for Br and I and at least 2 Å for each metal. Elements past Kr have def2's scalar-relativistic core potentials, and there is no other relativity, no spin–orbit coupling and no counterpoise correction. The second continuum is C-PCM, with 1.2 times the van der Waals radii (1.32 Å for H, and at least 2.4 Å for metals) and no surface tensions. The values in a vacuum are on the same structures. There most ions with two or more negative charges don't bind their last electrons, which only the basis holds in. CCSD(T) is a composite estimate of its basis limit in a vacuum, with ωB97M-V's solvation energy added: Hartree–Fock in quadruple zeta, MP2's correlation extrapolated from triple and quadruple zeta (both by PySCF), and Psi4's DLPNO-CCSD(T) less its local MP2 in triple zeta, with its normal cut-offs, but for a tight one on pairs and looser ones on triples. The bases are jun-cc-pV(n+d)Z for H, B to F and Al to Cl, cc-pwCVnZ for the d block, and aug-cc-pwCVnZ less its highest diffuse shell for the heavier p block, with core potentials from Cu on. The d block's outer cores and the heavier p block's d shells are correlated, and other cores are frozen. On 14 small reactions of ours, the local approximation was 0.014 eV (0.6% of their mean size) from canonical CCSD(T) on average, and at most 0.04 eV (3%), and bound every complex a little too weakly.", "charges_and_bond_orders": "Charges, Wiberg's bond orders (both in intrinsic atomic orbitals) and frontier levels are ωB97M-V's in SMD. Atoms are numbered by their lines in that point's own structure, and angles are in degrees.", "free_energies": "A free energy adds to each method's energy the zero-point and thermal terms of a rigid rotor and harmonic oscillator, with Grimme's free-rotor entropy for soft modes, at 1 mol/L. Each state is the lowest arrangement that was found for it, with no symmetry number or entropy of conformers, so values are for one bond. Changes of conformer and of hydrogen bonds, the moves of protons away from an intermediate's centre or within the reactants' and products' complexes, and a metal's uptake of water are all taken to be fast.", "barriers_and_rates": "The barrier is the largest rise in free energy along the path, from the separate reactants, their complex, or any intermediate that is reached before that rise's top. B3LYP-D4, with estimated thermal terms, judges which minima off the path are so reached. But where such a minimum seemed deep enough to raise the barrier, and its way in lay within about 30 kJ/mol of that top, ωB97M-V at 25 °C settles it for all methods. Every method's barrier is along the path that is lowest by ωB97M-V, which needn't be its own lowest. Rates are Eyring's, with no tunnelling or recrossing. The continuum is that of pure water at 25 °C at every temperature, which is a rough stand-in for a hot or concentrated bath, and its own entropy is counted in the energy. Bringing molecules together costs a gas's entropy here, so a barrier from the separate reactants probably grows too fast with temperature, by roughly 15 kJ/mol in 100 K, and these rates give no reliable activation energy."}, "known_errors": "These calculations missed their check against measurements, in every method. On 31 measured rates of molecules in water, ωB97M-V's barriers are 13 kJ/mol (17%) off on average, which is over a hundredfold in rate. It orders 49 of 53 clearly different pairs of molecules' rates rightly, but its differences are about as far off as the measured ones are large. Against 19 etch rates of Si, Ge and their compounds, each taken as one site's barrier, it's 27 kJ/mol (30%) off, and orders only 16 of 21 clear pairs rightly, so it doesn't predict selectivities. Its 22 activation energies are 30 kJ/mol (51%) too low on average. No molecule tested an oxidation, fluoride's attack on Si, or any bond of Si or Ge but Si–O, and nothing tested HfO₂, ZrO₂, a low-k film or any III–V compound but AlN. For Si–O bonds, ωB97M-V's barriers are 13 kJ/mol (19%) too high on average for four methylsiloxanes with H₃O⁺ and OH⁻, but 30 (30%) too low against six etch rates of silica. In our own tests, three new searches in place of the one, with an earlier and less thorough way of following them up, moved 102 barriers by 4 kJ/mol (6%) on average, 13 of them by over 10, and by at most 26. Converging and vibrating the structures again in a triple-zeta basis on every atom moved 21 smaller cases' barriers by 1.2 kJ/mol (1.4%) on average, and by at most 4. The forces leave out the grid's response. Adding it, on a finer grid, moved 34 structures' free energies by 0.3 kJ/mol on average (0.4% of a typical barrier), and by at most 3.", "separate_reactants": {"about": "The zero of every level is the cluster alone at 1 mol/L, and the etchant together with its waters at 1 mol/L, each in the continuum.", "cluster": {"centre": "Si2", "centre's_charge": 0.64, "centre's_neighbours": [{"atoms": "Si2–O1", "group": "OH, which leaves", "length_ang": 1.68, "bond_order": 0.74, "charge": -0.9, "hydrogen_bonds_accepted": 0}, {"atoms": "Si2–Ge3", "group": "GeH₃", "length_ang": 2.399, "bond_order": 0.94, "charge": 0.19, "angle_from_the_leaving_atom": 111}, {"atoms": "Si2–Ge4", "group": "GeH₃", "length_ang": 2.391, "bond_order": 0.97, "charge": 0.22, "angle_from_the_leaving_atom": 105}, {"atoms": "Si2–Ge5", "group": "GeH₃", "length_ang": 2.399, "bond_order": 0.94, "charge": 0.19, "angle_from_the_leaving_atom": 111}], "highest_filled_eV": -9.041, "lowest_empty_eV": 0.87}, "etchant_with_its_waters": {"molecules": "HF + 3 H₂O", "highest_filled_eV": -11.694}}, "mechanism": "associative: the centre takes a new group, and the bond breaks afterwards", "lowest_path_found": [{"point": "the reactants' complex", "molecules": "Ge₃SiH₁₀O + HF + 3 H₂O", "free_energy_at_25_C_kJ_per_mol": {"ωB97M-V": 20.5, "PBE0-D3(BJ)": 14.3, "r²SCAN-D4": 16.1, "LC-ωPBE-D3(BJ)": 18.3, "ωB97M-V in C-PCM": 25.7}, "energy_without_thermal_terms_by_ωB97M-V_kJ_per_mol": -34.9, "centre": "Si2", "centre's_charge": 0.62, "centre's_neighbours": [{"atoms": "Si2–O5", "group": "OH, which leaves", "length_ang": 1.676, "bond_order": 0.74, "charge": -0.89, "hydrogen_bonds_accepted": 1}, {"atoms": "Si2–Ge1", "group": "GeH₃", "length_ang": 2.398, "bond_order": 0.95, "charge": 0.21, "angle_from_the_leaving_atom": 110}, {"atoms": "Si2–Ge3", "group": "GeH₃", "length_ang": 2.401, "bond_order": 0.94, "charge": 0.19, "angle_from_the_leaving_atom": 111}, {"atoms": "Si2–Ge4", "group": "GeH₃", "length_ang": 2.391, "bond_order": 0.97, "charge": 0.22, "angle_from_the_leaving_atom": 106}]}, {"point": "saddle 1", "what": "Between the two ends of its descents, Si2–F6 forms, H20 moves from F6 to O9 and H25 moves from O9 to O7.", "unstable_mode_per_cm": "266i", "that_mode_mostly_changes": ["O7–H25", "O9–H25"], "free_energy_at_25_C_kJ_per_mol": {"ωB97M-V": 56.6, "PBE0-D3(BJ)": 57.1, "r²SCAN-D4": 48.7, "LC-ωPBE-D3(BJ)": 61.0, "ωB97M-V in C-PCM": 65.4}, "energy_without_thermal_terms_by_ωB97M-V_kJ_per_mol": 1.5, "note": "By ωB97M-V, with the thermal terms, it lies under a neighbouring minimum, and so is no barrier from that side.", "centre": "Si2", "centre's_charge": 0.82, "centre's_neighbours": [{"atoms": "Si2–O5", "group": "OH, which leaves", "length_ang": 1.711, "bond_order": 0.68, "charge": -0.86, "hydrogen_bonds_accepted": 1}, {"atoms": "Si2–Ge1", "group": "GeH₃", "length_ang": 2.405, "bond_order": 0.91, "charge": 0.15, "angle_from_the_leaving_atom": 122}, {"atoms": "Si2–Ge3", "group": "GeH₃", "length_ang": 2.401, "bond_order": 0.92, "charge": 0.18, "angle_from_the_leaving_atom": 121}, {"atoms": "Si2–Ge4", "group": "GeH₃", "length_ang": 2.491, "bond_order": 0.79, "charge": 0.04, "angle_from_the_leaving_atom": 89}, {"atoms": "Si2–F6", "group": "F", "length_ang": 1.921, "bond_order": 0.3, "charge": -0.63, "hydrogen_bonds_accepted": 1, "angle_from_the_leaving_atom": 85}], "other_changing_bonds": [{"atoms": "F6–H20", "length_ang": 1.508, "bond_order": 0.16}, {"atoms": "O7–H25", "length_ang": 1.275, "bond_order": 0.36}, {"atoms": "O9–H25", "length_ang": 1.151, "bond_order": 0.48}], "other_imaginary_modes_counted_as_real_per_cm": ["18i"]}, {"point": "intermediate 1", "what": "an adduct", "molecules": "Ge₃SiH₁₀OF⁻ + H₃O⁺ + 2 H₂O", "free_energy_at_25_C_kJ_per_mol": {"ωB97M-V": 59.5, "PBE0-D3(BJ)": 60.3, "r²SCAN-D4": 52.3, "LC-ωPBE-D3(BJ)": 65.9, "ωB97M-V in C-PCM": 70.7}, "energy_without_thermal_terms_by_ωB97M-V_kJ_per_mol": -4.5, "centre": "Si2", "centre's_charge": 0.86, "centre's_neighbours": [{"atoms": "Si2–O5", "group": "OH, which leaves", "length_ang": 1.718, "bond_order": 0.66, "charge": -0.86, "hydrogen_bonds_accepted": 1}, {"atoms": "Si2–Ge1", "group": "GeH₃", "length_ang": 2.402, "bond_order": 0.92, "charge": 0.17, "angle_from_the_leaving_atom": 121}, {"atoms": "Si2–Ge3", "group": "GeH₃", "length_ang": 2.41, "bond_order": 0.9, "charge": 0.14, "angle_from_the_leaving_atom": 123}, {"atoms": "Si2–Ge4", "group": "GeH₃", "length_ang": 2.517, "bond_order": 0.76, "charge": 0.01, "angle_from_the_leaving_atom": 87}, {"atoms": "Si2–F6", "group": "F", "length_ang": 1.839, "bond_order": 0.35, "charge": -0.64, "hydrogen_bonds_accepted": 1, "angle_from_the_leaving_atom": 87}]}, {"point": "saddle 2", "what": "Between the two ends of its descents, Si2–O5 breaks, H23 moves from O8 to O5 and H25 moves from O9 to O8.", "unstable_mode_per_cm": "414i", "that_mode_mostly_changes": ["O8–H25", "O9–H25"], "free_energy_at_25_C_kJ_per_mol": {"ωB97M-V": 62.0, "PBE0-D3(BJ)": 63.6, "r²SCAN-D4": 54.8, "LC-ωPBE-D3(BJ)": 64.1, "ωB97M-V in C-PCM": 66.0}, "energy_without_thermal_terms_by_ωB97M-V_kJ_per_mol": 5.6, "centre": "Si2", "centre's_charge": 0.74, "centre's_neighbours": [{"atoms": "Si2–O5", "group": "OH, which leaves", "length_ang": 1.89, "bond_order": 0.44, "charge": -0.84, "hydrogen_bonds_accepted": 2}, {"atoms": "Si2–Ge1", "group": "GeH₃", "length_ang": 2.4, "bond_order": 0.93, "charge": 0.18, "angle_from_the_leaving_atom": 90}, {"atoms": "Si2–Ge3", "group": "GeH₃", "length_ang": 2.401, "bond_order": 0.93, "charge": 0.18, "angle_from_the_leaving_atom": 92}, {"atoms": "Si2–Ge4", "group": "GeH₃", "length_ang": 2.399, "bond_order": 0.94, "charge": 0.19, "angle_from_the_leaving_atom": 90}, {"atoms": "Si2–F6", "group": "F", "length_ang": 1.802, "bond_order": 0.39, "charge": -0.68, "hydrogen_bonds_accepted": 0, "angle_from_the_leaving_atom": 177}], "other_changing_bonds": [{"atoms": "O5–H23", "length_ang": 1.56, "bond_order": 0.18}, {"atoms": "O8–H23", "length_ang": 1.025, "bond_order": 0.66}, {"atoms": "O8–H25", "length_ang": 1.271, "bond_order": 0.37}, {"atoms": "O9–H25", "length_ang": 1.157, "bond_order": 0.47}], "other_imaginary_modes_counted_as_real_per_cm": ["25i"]}, {"point": "the products' complex", "molecules": "Ge₃SiH₉F + 4 H₂O", "free_energy_at_25_C_kJ_per_mol": {"ωB97M-V": 10.1, "PBE0-D3(BJ)": 18.8, "r²SCAN-D4": 17.3, "LC-ωPBE-D3(BJ)": 16.0, "ωB97M-V in C-PCM": 14.1}, "energy_without_thermal_terms_by_ωB97M-V_kJ_per_mol": -50.3, "centre": "Si2", "centre's_charge": 0.66, "centre's_neighbours": [{"atoms": "Si2–O5", "group": "OH₂, which leaves", "length_ang": 2.8, "bond_order": 0.07, "charge": -0.74, "hydrogen_bonds_accepted": 1}, {"atoms": "Si2–Ge1", "group": "GeH₃", "length_ang": 2.4, "bond_order": 0.96, "charge": 0.22}, {"atoms": "Si2–Ge3", "group": "GeH₃", "length_ang": 2.396, "bond_order": 0.96, "charge": 0.22}, {"atoms": "Si2–Ge4", "group": "GeH₃", "length_ang": 2.396, "bond_order": 0.96, "charge": 0.23}, {"atoms": "Si2–F6", "group": "F", "length_ang": 1.672, "bond_order": 0.56, "charge": -0.61, "hydrogen_bonds_accepted": 0}]}], "barrier": {"at_25_C_kJ_per_mol": {"ωB97M-V": 62.0, "PBE0-D3(BJ)": 63.6, "r²SCAN-D4": 54.8, "LC-ωPBE-D3(BJ)": 65.9, "ωB97M-V in C-PCM": 70.7}, "range_over_the_methods_kJ_per_mol": 15.9, "that_range_as_percent_of_ωB97M-V's_barrier": 26, "by_ωB97M-V_it_runs": "from the separate reactants to saddle 2", "its_parts_by_ωB97M-V_kJ_per_mol": {"energy_in_a_vacuum": 51.9, "the_continuum": -46.4, "zero_point_energy": 2.3, "thermal_enthalpy": -2.2, "minus_T_times_entropy": 56.4}, "the_same_rise_by_the_structures'_B3LYP-D4_kJ_per_mol": 70.4}, "rates": [{"celsius": 25, "barrier_by_ωB97M-V_kJ_per_mol": 62.0, "log10_of_the_rate_per_second_with_1_mol_per_L_of_etchant": {"ωB97M-V": 1.9, "PBE0-D3(BJ)": 1.6, "r²SCAN-D4": 3.2, "LC-ωPBE-D3(BJ)": 1.2, "ωB97M-V in C-PCM": 0.4}, "log10_of_the_dilute_rate_constant_from_the_separate_reactants_by_ωB97M-V_L_per_mol_s": 1.9}, {"celsius": 80, "barrier_by_ωB97M-V_kJ_per_mol": 73.1, "log10_of_the_rate_per_second_with_1_mol_per_L_of_etchant": {"ωB97M-V": 2.1, "PBE0-D3(BJ)": 1.8, "r²SCAN-D4": 3.1, "LC-ωPBE-D3(BJ)": 1.5, "ωB97M-V in C-PCM": 0.8}}], "net_reaction": {"about": "That bond's reaction with the neutral reagent, between separate molecules in the continuum with no explicit water, each at 1 mol/L but for water, which is pure. Against eight measured equilibria, ωB97M-V's net reactions are 28 kJ/mol (109%) too favourable for the four in which HF replaces a borate's OH, and 6 (47%) off on average for the rest. Against the NBS tables (Wagman et al., J. Phys. Chem. Ref. Data 11, Suppl. 2, 1982), ωB97M-V in SMD hydrates a lone HF 14 kJ/mol (43%) too weakly, and a water 4 kJ/mol (16%) too strongly, which by itself makes the side with HF too high.", "smiles": "F + O[Si]([GeH3])([GeH3])[GeH3] >> F[Si]([GeH3])([GeH3])[GeH3] + O", "free_energy_at_25_C_kJ_per_mol": {"ωB97M-V": -31.9, "PBE0-D3(BJ)": -29.2, "r²SCAN-D4": -32.4, "LC-ωPBE-D3(BJ)": -30.2, "CCSD(T)": -30.8, "ωB97M-V in C-PCM": -26.6}, "energy_without_thermal_terms_by_ωB97M-V_kJ_per_mol": -41.0}, "other_saddles_or_held_points": {"about": "These are the structures' own B3LYP-D4 energies, with no thermal terms, above the reactants' complex. None is on the paths above.", "list": [{"between": ["the reactants' complex", "an adduct"], "is_a_saddle": true, "energy_kJ_per_mol": 70.0, "changing_bonds_ang": ["Si–F 1.84", "O–H 1.24", "O–H 1.61", "O–H 1.18"]}]}, "starts_in_the_search": 9333, "series": ["Si–OH, with H or GeH₃ on the centre, in which what changes is the number of GeH₃ groups on the centre", "Si(GeH₃)₃–OH with each etchant"], "structures_ang": {"the separate cluster": ["O -1.601 1.310 -0.637", "Si -0.357 0.302 -0.127", "Ge -1.096 -1.977 -0.010", "Ge 0.245 1.088 2.049", "Ge 1.526 0.444 -1.608", "H -1.980 1.153 -1.516", "H -2.286 -2.132 0.962", "H -1.546 -2.491 -1.396", "H 0.051 -2.884 0.485", "H -0.954 1.015 3.019", "H 0.738 2.549 1.998", "H 1.381 0.213 2.617", "H 2.654 -0.492 -1.122", "H 1.140 0.020 -3.042", "H 2.087 1.881 -1.673"], "the reactants' complex": ["Ge -0.346 -0.194 -3.421", "Si 0.139 -0.609 -1.111", "Ge 1.837 0.923 -0.380", "Ge 0.872 -2.860 -0.768", "O -1.247 -0.438 -0.185", "F -0.933 2.776 2.382", "O -2.171 2.042 0.067", "O -0.949 -1.280 2.401", "O 0.322 0.908 3.215", "H -1.437 -1.154 -3.946", "H 0.919 -0.386 -4.285", "H -0.849 1.252 -3.627", "H 2.398 0.543 1.010", "H 1.286 2.362 -0.288", "H 3.020 0.927 -1.373", "H -0.172 -3.876 -1.278", "H 2.197 -3.110 -1.517", "H 1.106 -3.127 0.735", "H -0.358 -2.048 2.349", "H -1.625 0.486 -0.112", "H -1.842 2.599 -0.656", "H -1.726 2.380 0.875", "H 1.194 0.892 2.785", "H -1.120 -1.032 1.459", "H -0.385 1.970 2.734", "H -0.127 0.055 2.935"], "saddle 1": ["Ge -1.417 -0.130 1.404", "Si -0.299 -0.790 -0.621", "Ge -1.529 -2.219 -2.107", "Ge 1.001 -2.612 0.471", "O 1.175 -0.079 -1.117", "F -1.128 0.691 -1.521", "O 0.672 2.919 1.319", "O 2.520 1.091 0.950", "O -0.695 3.031 -0.681", "H -2.359 1.096 1.296", "H -0.410 0.183 2.539", "H -2.277 -1.314 1.915", "H -1.722 -3.636 -1.513", "H -0.750 -2.406 -3.434", "H -2.935 -1.695 -2.493", "H 1.821 -3.511 -0.507", "H 0.138 -3.635 1.272", "H 2.069 -2.138 1.508", "H 1.057 0.687 -1.703", "H -0.881 2.100 -1.042", "H 0.112 2.650 2.067", "H 1.384 2.206 1.230", "H 2.120 0.589 0.197", "H 2.578 0.449 1.675", "H -0.041 2.959 0.264", "H -0.204 3.515 -1.367"], "intermediate 1": ["Ge -1.627 -0.676 2.979", "Si -0.381 -0.201 0.981", "Ge -1.526 -0.602 -1.101", "Ge 0.727 -2.460 0.931", "O 1.197 0.474 1.067", "F -1.003 1.530 0.995", "O -0.194 3.048 -1.031", "O 2.605 0.185 -1.196", "O 1.093 1.572 -2.615", "H -2.802 0.288 3.283", "H -0.701 -0.643 4.222", "H -2.220 -2.106 2.928", "H -2.454 -1.834 -0.950", "H -0.541 -0.963 -2.244", "H -2.406 0.557 -1.636", "H 1.536 -2.842 2.214", "H 1.779 -2.649 -0.212", "H -0.227 -3.682 0.737", "H 1.197 1.437 1.189", "H 0.467 0.979 -3.069", "H -0.965 3.450 -1.461", "H -0.552 2.523 -0.272", "H 2.161 0.238 -0.304", "H 2.565 -0.755 -1.437", "H 0.533 2.175 -1.962", "H 1.742 0.956 -2.037"], "saddle 2": ["Ge -1.919 1.365 2.074", "Si 0.016 0.040 1.566", "Ge 2.211 0.911 2.003", "Ge -0.250 -2.180 0.696", "O 0.030 0.741 -0.189", "F 0.005 -0.701 3.208", "O 1.798 -0.297 -1.920", "O -1.762 0.099 -1.926", "O -0.162 -0.834 -3.487", "H -3.165 0.865 1.298", "H -1.727 2.841 1.633", "H -2.321 1.399 3.570", "H 2.616 2.067 1.053", "H 2.374 1.446 3.449", "H 3.301 -0.180 1.835", "H -0.314 -2.321 -0.843", "H -1.542 -2.833 1.250", "H 0.910 -3.093 1.171", "H 0.159 1.703 -0.214", "H 0.700 -0.671 -2.951", "H 2.392 0.400 -2.236", "H 1.221 0.133 -1.225", "H -1.119 0.404 -1.190", "H -2.187 0.898 -2.278", "H -0.983 -0.405 -2.794", "H -0.281 -1.797 -3.552"], "the products' complex": ["Ge -1.278 -1.211 -1.264", "Si -0.722 1.095 -1.629", "Ge 1.530 1.461 -2.363", "Ge -1.495 2.571 0.093", "O 0.848 0.508 0.614", "F -1.649 1.509 -2.957", "O 0.386 -2.806 2.468", "O -0.570 -0.251 2.834", "O 2.038 -1.925 0.452", "H -1.580 -1.505 0.217", "H -2.536 -1.564 -2.090", "H -0.139 -2.147 -1.721", "H 2.356 0.162 -2.272", "H 1.544 1.936 -3.835", "H 2.230 2.536 -1.507", "H -2.482 3.603 -0.499", "H -2.233 1.791 1.200", "H -0.328 3.342 0.743", "H 1.364 -0.334 0.504", "H -0.052 -1.936 2.643", "H 1.507 1.199 0.780", "H -0.321 -3.383 2.141", "H -0.106 0.117 2.042", "H -1.512 -0.120 2.649", "H 1.737 -2.309 -0.386", "H 1.462 -2.339 1.142"]}, "run_times": ["search by a learned potential (OrbMol-v2) plus a model of solvation (26 atoms): 746 s on 32 vCPUs (AMD EPYC).", "convergence of saddles, with the descents to their ends, by B3LYP-D4 in C-PCM water, in PySCF, 4 runs (26 atoms): 986 to 1,563 s each on 8 vCPUs (AMD EPYC, Intel Xeon).", "relaxation of the lowest candidates by B3LYP-D4 in C-PCM water, in PySCF, 5 runs (14 to 26 atoms): 36 to 720 s each on 8 vCPUs (AMD EPYC, Intel Xeon).", "vibrations by B3LYP-D4 in C-PCM water, in PySCF, 5 runs (26 atoms): 563 to 785 s each on 32 vCPUs (AMD EPYC, Intel Xeon).", "search by a learned potential (OrbMol-v2) plus a model of solvation, 3 runs (11 to 15 atoms): 23 to 238 s each on 16 vCPUs (AMD EPYC).", "vibrations by B3LYP-D4 in C-PCM water, in PySCF, 2 runs (14 to 15 atoms): 183 to 199 s each on 16 vCPUs (AMD EPYC, Intel Xeon).", "relaxation of the lowest candidates by B3LYP-D4 in C-PCM water, in PySCF, 3 runs (2 to 11 atoms): 12 to 117 s each on 4 vCPUs (AMD EPYC).", "vibrations by B3LYP-D4 in C-PCM water, in PySCF, 3 runs (2 to 11 atoms): 7 to 113 s each on 4 vCPUs (AMD EPYC).", "search by a learned potential (OrbMol-v2) plus a model of solvation, 2 runs (2 to 3 atoms): 10 to 11 s each on 4 vCPUs (AMD EPYC).", "def2-TZVPD single points in PySCF, in four functionals in SMD water, and in ωB97M-V also in C-PCM and a vacuum, 10 runs (2 to 26 atoms): 11 to 1,207 s each on 4 vCPUs (AMD EPYC, Intel Xeon)."]}